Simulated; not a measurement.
{"formula": "Ce3Pd3Bi4", "space_group": "I-43d", "property": "relaxed structure and ground state", "method": {"name": "vdW-DF2", "program": "VASP 6.6.1", "in_general": "The crystal is relaxed with density functional theory in VASP, a plane-wave PAW code, using vdW-DF2, a nonlocal van der Waals functional, with spin. DFT starts from a learned potential's guess (PET-MAD or PET-OMat) where that lies near the starting structure, and from the starting structure too where the guess goes far. A few collinear magnetic orders are tried wherever a moment survives, and the relaxation keeps the starting symmetry unless such an order lowers it. All this is at 0 K, for perfectly ordered crystals, without zero-point energy, spin–orbit coupling or a Hubbard U. VASP gives the energies, forces and stresses, and our own optimiser moves the atoms and the cell, with the stress corrected for the finite cutoff.", "caveats": ["A partly filled f shell can have several states, which VASP didn't search, so this one may not be the lowest. We haven't tested this functional against measurements on such crystals."]}, "notes": ["Ce's 4f electrons are in the valence. Functionals often place such levels poorly, and we haven't tested vdW-DF2 on them.", "A partly filled f shell can have several states, which VASP didn't search, so this one may not be the lowest. We haven't tested this functional against measurements on such crystals."], "caution": "Some of these results are doubtful; see the notes after them.", "values": {"volume_Å3_per_atom": 28.89, "density_g_per_cm3": 9.06, "formation_energy_eV_per_atom": -0.76, "band_gap_eV": 0.0, "magnetic_order": "ferrimagnetic", "net_spin_moment_μB_per_formula_unit": 0.87, "largest_atomic_spin_moment_μB": 0.95}, "structure": {"cell": {"a": 10.494}, "sites": [["Ce", "12a", 0.375, 0, 0.25], ["Pd", "12b", 0.875, 0, 0.25], ["Bi", "16c", 0.0861, 0.0861, 0.0861]], "relaxed_in": "vdW-DF2", "starting_structure": "a calculated one from the Materials Project", "before_relaxation": {"space_group": "I-43d", "cell": {"a": 10.017}, "sites": [["Ce", "12a", 0.375, 0, 0.25], ["Pd", "12b", 0.875, 0, 0.25], ["Bi", "16c", 0.0849, 0.0849, 0.0849]]}}, "notes_on_the_results": {"notes": ["Relaxed Ce₃Pd₃Bi₄: space group I-43d, 20 atoms in the primitive cell, 28.89 Å³ per atom, 9.06 g/cm³", "Neighbours: Ce has 4 Pd at 3.21 Å and 8 Bi (4 at 3.60 and 4 at 3.66 Å). Pd has 4 Bi at 2.95 Å and 4 Ce at 3.21 Å. Bi has 3 Pd at 2.95 Å and 6 Ce (3 at 3.60 and 3 at 3.66 Å). The shortest Bi–Bi distance is 3.89 Å.", "Formation energy: −0.760 eV per atom, from fcc Ce (space group Fm-3m), fcc Pd (space group Fm-3m, ferromagnetic in vdW-DF2, unlike the real metal) and rhombohedral Bi (space group R-3m).", "Magnetism: undecided, since the states that were compared may fill their orbitals differently. The results here are for the one that ends lowest, which is ferrimagnetic, with a net moment of 0.87 μB per formula unit (μ₀M = 0.035 T). Spins are opposed in half of the Ce–Ce pairs at 4.91 Å and in 2/3 at 5.87 Å. The moments within atomic spheres, whose radii are about 0.4 of each atom's shortest bond and so grow with it, are Ce 0.93 and −0.95 μB.", "This is the lowest state found from seven collinear starts (three more did not converge). On the structure relaxed from parallel spins, rougher runs with fewer k-points give the states these energies in meV per Ce, by the share of Ce–Ce pairs that are opposed: this order (half at 4.91 Å and 2/3 at 5.87 Å), −31; 2/3 at 4.91 Å and none at 5.87 Å, −26; 1/3 at 4.91 Å and 1/3 at 5.87 Å, −22; half at 4.91 Å and all at 5.87 Å, −14.2; parallel, 0. With the full k-points, and relaxed only where that promised a gain, this state lies 49 meV per Ce below parallel spins. Relaxing this order promised next to no gain, so its structure is the one to which the parallel start relaxed. The list leaves out further states, from −5.1 up.", "In our runs on such 4f spins, the parallel order and the best opposed one mostly lie within a few meV, so a difference this large probably comes from another filling of the 4f orbitals. It isn't counted as a coupling of the spins, and the order is in doubt.", "Band gap (vdW-DF2): none, so it is a metal. The density of states at the Fermi level, averaged over about 0.1 eV, is 1.35 per eV per atom. Its spin polarisation is 15%, in favour of the majority spin."], "on_the_method": {"caveats": ["In our runs on such 4f spins, the parallel order and the best opposed one mostly lie within a few meV, so a difference this large probably comes from another filling of the 4f orbitals. It isn't counted as a coupling of the spins, and the order is in doubt.", "Its ground state is ferrimagnetic by opposed spins, unequal in size or number, on sites that are all alike in the starting structure."]}}, "run_times": {"this_calculation": ["VASP, vdW-DF2 single point, 11 runs (20 atoms): from 6.8 min (2×2×2 k-mesh, spin-polarised, light settings) to 6.5 h (5×5×5 k-mesh, spin-polarised) on 32 vCPUs, summing to 22 h.", "The learned potential PET-OMat, finite-difference Hessian to precondition DFT's relaxation (20 atoms): 11 s on 4 vCPUs (AMD EPYC).", "VASP, vdW-DF2 relaxation (20 atoms, 32 k-points, spin-polarised, 4 steps): 35 min on 32 vCPUs (AMD EPYC).", "VASP, vdW-DF2 single point, unfinished, 3 runs (40 atoms, 32 k-points, spin-polarised, light settings): 10 h each on 32 vCPUs (AMD EPYC), summing to 30 h.", "VASP, vdW-DF2 single point with band energies (20 atoms, 5×5×5 k-mesh, bands at 68 k-points, spin-polarised): 6.8 h on 32 vCPUs (AMD EPYC).", "Together these used 1889 vCPU-hours."]}}